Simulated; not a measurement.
{"subject": "Diffusion of one Mo adatom on Mo(110) with Cu in a quarter of its top layer", "series": ["Adatoms on Mo(110) with Cu in a quarter of its top layer, in which the adatom changes", "Mo adatoms on Mo(110), with a solute in a quarter of its top layer, in which the solute changes"], "substrate": "The cell has Cu₄Mo₆₀ and one adatom, in 10.89 × 10.89 Å at 109°, and is 22.2 Å high. It was cut from the bcc crystal (a = 3.143 Å in r²SCAN+rVV10), with close-packed rows along x, and its lowest 32 atoms are held. The added element's arrangement is a chosen model, p(2×2), and wasn't compared with others, such as mixed, clustered or misfitted ones. The clean slab was relaxed in each semilocal method, also from one random shake, which found nothing lower by over 0.02 eV. No other reconstruction was tried, whatever the real face does.", "method": {"r²SCAN+rVV10": "Plane-wave PAW in the DFT code, with a cutoff of 450 eV (the middle of a smooth one), 3 × 3 k-points centred on Γ, Gaussian smearing of 0.15 eV extrapolated to zero, and a dipole correction. Sites and saddles were run without spin, unless a test of each found a lower magnetic state. Each site and saddle is converged to 0.03 eV/Å on DFT's own forces, and each saddle's DFT curvature along its path is negative or nearly zero, unless a doubt says otherwise. Forces had an SCF tolerance of 1e-6 eV an atom, which is looser than the default. Each energy had the default, and the program's search for lower electronic states.", "PBEsol": "Converged in the same way at its own lattice constant (-0.4%), with a cutoff of 420 eV. Its points began at r²SCAN+rVV10's, and it had no search of its own for other sites or paths.", "RPBE": "Converged in the same way at its own lattice constant (+1.0%), with a cutoff of 420 eV. Its points began at r²SCAN+rVV10's, and it had no search of its own for other sites or paths.", "search": "The learned potential PET-MAD-S v1.6.0 and then PET-OMAD-S v1.0.0, corrected to this case's 29 r²SCAN+rVV10 points, proposed the structures. From 14 unlike places it found 2 sites and traced 4 paths between sites, and 5 exchanges with one surface atom, of which DFT followed the lowest if it came within about 0.6 eV of the hops. Every energy here is DFT's, but which sites a saddle joins, and the stability of each point in other directions, rest on that corrected potential.", "left_out": "The energies have no zero-point or thermal part, and no spin–orbit coupling. The cell is neutral, and the surface has no defects but those named."}, "known_errors": ["No measurement on a strained, capped, alloyed or partly covered metal was compared. Against 87 measured barriers on flat faces, mostly of metals, r²SCAN+rVV10's median error is 26% (0.08 eV), more often too high than too low, which misses our mark of 20%. Between cases that share an adatom or a substrate and differ by over 0.1 eV, it has the right order in 169 of 186 pairs, with a mean error of 47% of the mean difference. The measurements have errors too, and those of different laboratories sometimes differ severalfold. On the 67 that all three have, the median errors are 25% in r²SCAN+rVV10, 26% in PBEsol and 19% in RPBE.", "Against 26 measured adsorption energies of metal atoms, nearly all on metals, r²SCAN+rVV10's median error is 26% (0.53 eV; always guessing the measured median gives 15%), and it binds too strongly in 21. That misses our mark of 10%.", "A harder search from other starts, begun on another potential, was made for 24 random cases of this sort. It changed none of 31 barriers by over 0.03 eV, and 2 more had a value in only one of the searches. Rearranged structures are only met by chance, and it met one over 0.1 eV below the usual search's lowest in 1 of those cases. In one its lowest site was 1.6 eV (20%) higher.", "In 15 random cases on flat metals, two more layers with a finer k-mesh and more vacuum changed barriers by a mean of 0.01 eV (2% of their mean size) and at most 0.03 eV, and adsorption energies by a mean of 0.04 eV (1% or less of their mean size) and at most 0.14 eV. In 1 case the larger cell gave no barrier. In one more the two cells' lowest sites were unlike structures, 2.8 eV apart.", "In 11 random cases on flat metals, a wider cell changed barriers by a mean of 0.01 eV (3% of their mean size) and at most 0.07 eV, and adsorption energies by a mean of 0.04 eV (1% of their mean size) and at most 0.11 eV. In one more the two cells' lowest sites were unlike structures, 1.1 eV apart."], "meanings": "An adsorption energy is from the clean slab and the free atom, and is negative where the atom binds. A barrier for hopping is the highest saddle on the lowest route that was found from the adatom's lowest site to a copy of it, less that site's energy. A structure counts as rearranged, and not as a site, if an atom of the slab has left its place, or if the adatom lies over 2 Å below where it would touch the slab from above (by covalent radii). In an exchange the adatom takes a surface atom's place, and that atom becomes the adatom. Its barrier also counts from the lowest site.", "energies_eV": {"barrier for hopping, in the easiest direction": {"r²SCAN+rVV10": 0.897, "PBEsol": 0.955, "RPBE": 0.999}, "barrier for exchange with a surface atom": {"r²SCAN+rVV10": 1.13, "PBEsol": 0.999, "RPBE": 1.012}, "adsorption energy": {"r²SCAN+rVV10": -4.694, "PBEsol": -5.801, "RPBE": -4.583}, "energy after an exchange, from the adatom's lowest site": {"r²SCAN+rVV10": -1.369}}, "agreement_between_methods": ["The barrier for hopping spans 0.102 eV among these 3 methods, or 11% of their mean size.", "The adsorption energy spans 1.218 eV among these 3 methods, or 24% of their mean size.", "Of the easiest hop and exchange, the easiest hop is lower in r²SCAN+rVV10 and PBEsol, while the two lie within 0.02 eV in RPBE.", "They agree on the sign of each energy that more than one of them gives."], "rates_per_second": {"about": "At 25, 100, 250 and 400 °C, for crossing one copy of that saddle from the site that its barrier counts from, by transition-state theory with no tunnelling or recrossing. Every method takes r²SCAN+rVV10's prefactors, which treat the adatom alone, on a held slab, as a quantum harmonic oscillator. The prefactors haven't been checked against measurements, and an error of 0.1 eV in a barrier changes a rate 49-fold at 25 °C and 5.6-fold at 400 °C.", "hopping, in the easiest direction": {"prefactor": "2.0e12, 2.0e12, 2.0e12, 2.0e12 (from vibrations of 2.2, 3.7 and 7.2 THz at the site, and 4.2 and 7.0 THz across the saddle)", "r²SCAN+rVV10": "1.4e-3, 1.5e0, 4.6e3, 3.8e5", "PBEsol": "1.4e-4, 2.5e-1, 1.3e3, 1.4e5", "RPBE": "2.6e-5, 6.4e-2, 4.8e2, 6.6e4", "fastest_over_slowest": "53, 24, 9.6, 5.8"}, "exchange with a surface atom": {"prefactor": "2.0e12, 2.0e12, 2.0e12, 2.0e12 (assumed to be that for hopping in the easiest direction, so these rates may be tenfold off or more)", "r²SCAN+rVV10": "1.6e-7, 1.1e-3, 2.6e1, 6.9e3", "PBEsol": "2.6e-5, 6.4e-2, 4.8e2, 6.6e4", "RPBE": "1.6e-5, 4.3e-2, 3.6e2, 5.3e4", "fastest_over_slowest": "1.6e2, 59, 18, 9.6"}}, "routes_in_r²SCAN+rVV10": {"barrier for hopping, in the easiest direction": "Routes of this height span the whole plane. On the corrected potential one of them has 2 moves, of 2.8 and 2.7 Å, and advances by (5.4, 0.0) Å.", "barrier for exchange with a surface atom": "On the corrected potential the Cu atom that is pushed out ends 3.3 Å from where the adatom was."}, "sites_and_saddles_in_r²SCAN+rVV10": {"lowest site": {"place": "a long bridge (the lattice's own site)", "nearest_neighbours_A": "2 Mo at 2.33", "height_over_the_clean_slab's_outermost_atom_A": 1.79, "most_displaced_atom_of_the_slab": "Cu, by 0.16 Å", "adatom's_Bader_charge_e": -0.06, "adatom's_Hirshfeld_moment_muB": 0.0, "change_in_the_work_function_eV": -0.31, "atoms_around_the_adatom_A": "Mo 0.00 0.00 0.00; Mo -0.88 -1.27 -1.74; Mo 0.90 1.25 -1.74; Cu 1.80 -1.27 -1.64; Mo -1.85 1.31 -1.74; Mo 0.05 -0.04 -3.88"}, "saddle of the hop": {"energy_over_the_lowest_site_eV": 0.897, "place": "0.2 Å from a short bridge", "nearest_neighbours_A": "1 Mo at 2.22, 1 Cu at 2.38", "height_over_the_clean_slab's_outermost_atom_A": 1.74, "most_displaced_atom_of_the_slab": "Cu, by 0.26 Å", "adatom's_Bader_charge_e": 0.04, "adatom's_Hirshfeld_moment_muB": 0.0, "change_in_the_work_function_eV": -0.32, "adatom's_rough_share_of_the_motion_along_the_path": 0.91, "atoms_around_the_adatom_A": "Mo 0.00 0.00 0.00; Mo 1.49 -0.12 -1.64; Cu -1.42 -0.09 -1.91; Mo -0.28 -2.49 -1.65; Mo 0.58 2.41 -1.68; Mo -2.08 2.47 -1.69; Mo 2.45 -2.72 -1.73; Mo -0.26 1.20 -3.87; Mo 0.56 -1.38 -3.85"}, "saddle of the exchange": {"energy_over_the_lowest_site_eV": 1.13, "nearest_neighbours_A": "1 Mo at 2.40, 1 Cu at 2.43, 2 Mo at 2.44", "height_over_the_clean_slab's_outermost_atom_A": 1.14, "most_displaced_atom_of_the_slab": "Cu, by 1.59 Å, with its neighbours 1 Mo at 2.43, 1 Mo at 2.52, 2 Mo at 2.56 Å", "adatom's_Bader_charge_e": -0.06, "adatom's_Hirshfeld_moment_muB": 0.0, "change_in_the_work_function_eV": 0.02, "adatom's_rough_share_of_the_motion_along_the_path": 0.19, "atoms_around_the_adatom_A": "Mo 0.00 0.00 0.00; Mo 1.22 1.72 -1.15; Cu -1.41 -1.99 0.02; Mo -1.71 1.33 -1.13; Mo 1.83 -1.16 -1.13; Mo 0.11 0.16 -3.17; Mo -3.51 -1.11 -1.14; Mo 0.12 -3.68 -1.14; Mo 0.97 -2.39 -3.24; Mo -2.58 0.12 -3.24"}, "end of the exchange": {"energy_over_the_lowest_site_eV": -1.369, "nearest_neighbours_A": "1 Cu at 2.51, 2 Mo at 2.64, 2 Mo at 2.66, 1 Mo at 2.72, 1 Mo at 2.73, 2 Mo at 3.09, 1 Mo at 3.16", "height_over_the_clean_slab's_outermost_atom_A": 0.11, "most_displaced_atom_of_the_slab": "Cu, by 2.58 Å, with its neighbours 2 Mo at 2.51, 2 Mo at 2.84 Å", "place": "in the place of the atom that it pushed out", "adatom's_Bader_charge_e": 0.01, "adatom's_Hirshfeld_moment_muB": 0.0, "change_in_the_work_function_eV": -0.03, "atoms_around_the_adatom_A": "Mo 0.00 0.00 0.00; Cu -0.99 -1.41 1.82; Mo -0.88 2.49 -0.09; Mo 2.64 0.01 -0.09; Mo -2.66 -0.07 -0.04; Mo 0.82 -2.53 -0.04; Mo 0.90 1.27 -2.23; Mo -0.93 -1.32 -2.20; Mo 1.76 -1.29 -2.19; Mo -1.80 1.23 -2.19; Mo 1.83 2.58 -0.12; Mo -1.90 -2.69 -0.13"}, "other site 1": {"energy_over_the_lowest_site_eV": 0.045, "place": "a long bridge (the lattice's own site)", "nearest_neighbours_A": "1 Mo at 2.38, 1 Cu at 2.43, 2 Mo at 2.54", "height_over_the_clean_slab's_outermost_atom_A": 1.51, "most_displaced_atom_of_the_slab": "Mo, by 0.30 Å", "adatom's_Bader_charge_e": -0.05, "adatom's_Hirshfeld_moment_muB": 0.0, "change_in_the_work_function_eV": -0.28, "atoms_around_the_adatom_A": "Mo 0.00 0.00 0.00; Mo -1.05 -1.49 -1.53; Cu 1.10 1.56 -1.51; Mo 1.77 -1.13 -1.43; Mo -1.66 1.30 -1.43; Mo 0.03 0.04 -3.61; Mo 0.06 -3.89 -1.49; Mo -3.70 -1.24 -1.49"}}, "clean_surface": {"work_function_eV": {"r²SCAN+rVV10": 4.51, "PBEsol": 4.51, "RPBE": 4.25}, "top_layer's_d_band_centre_from_the_Fermi_level_eV": {"r²SCAN+rVV10": {"Cu": -2.76, "Mo": -0.18}}}, "free_atom": {"moment_muB": {"r²SCAN+rVV10": 6.0, "PBEsol": 6.0, "RPBE": 6.0}}, "run_times": ["r²SCAN+rVV10 relaxation of a bulk metal in the DFT code (1 atoms): 9 s on 8 vCPUs (AMD EPYC).", "r²SCAN+rVV10 relaxation of a clean slab (64 atoms): 422 s on 16 vCPUs (AMD EPYC).", "search for sites and paths on the learned potential PET-MAD-S v1.6.0 (65 atoms): 432 s on 8 vCPUs (AMD EPYC).", "r²SCAN+rVV10 single points that steer the search in the DFT code, 7 runs (65 atoms): 105 to 531 s each on 16 vCPUs (AMD EPYC).", "search for sites and paths on the learned potential PET-OMAD-S v1.0.0, corrected to the DFT points so far, 4 runs (65 atoms): 199 to 529 s each on 8 vCPUs (AMD EPYC, Intel Xeon).", "r²SCAN+rVV10 points that settle a minimum, and its search for lower states, in the DFT code, 3 runs (65 atoms): 550 to 630 s each on 16 vCPUs (AMD EPYC).", "r²SCAN+rVV10 points that settle a saddle, and its search for lower states, in the DFT code, 2 runs (65 atoms): 886 to 1,007 s each on 16 vCPUs (AMD EPYC).", "r²SCAN+rVV10 single point of a clean slab, with the search for lower states, in the DFT code (64 atoms): 576 s on 16 vCPUs (AMD EPYC).", "r²SCAN+rVV10 states of a free atom in the DFT code (1 atoms): 25 s on 8 vCPUs (AMD EPYC).", "r²SCAN+rVV10 single points for the adatom's vibrations in the DFT code, 2 runs (65 atoms): 240 to 293 s each on 16 vCPUs (AMD EPYC).", "PBEsol relaxation of a bulk metal in the DFT code (1 atoms): 7 s on 8 vCPUs (AMD EPYC).", "PBEsol relaxation of a clean slab, 2 runs (64 atoms): 32 to 422 s each on 16 vCPUs (AMD EPYC).", "PBEsol single point of a clean slab, with the search for lower states, in the DFT code (64 atoms): 243 s on 16 vCPUs (AMD EPYC).", "PBEsol states of a free atom in the DFT code (1 atoms): 10 s on 8 vCPUs (AMD EPYC).", "PBEsol points that settle a minimum, and its search for lower states, in the DFT code, 2 runs (65 atoms): 259 to 263 s each on 16 vCPUs (AMD EPYC).", "PBEsol points that settle a saddle, and its search for lower states, in the DFT code, 2 runs (65 atoms): 246 to 321 s each on 16 vCPUs (AMD EPYC).", "RPBE relaxation of a bulk metal in the DFT code (1 atoms): 7 s on 8 vCPUs (AMD EPYC).", "RPBE relaxation of a clean slab, 2 runs (64 atoms): 35 to 375 s each on 16 vCPUs (AMD EPYC, Intel Xeon).", "RPBE single point of a clean slab, with the search for lower states, in the DFT code (64 atoms): 335 s on 16 vCPUs (AMD EPYC).", "RPBE states of a free atom in the DFT code (1 atoms): 9 s on 8 vCPUs (AMD EPYC).", "RPBE points that settle a minimum, and its search for lower states, in the DFT code, 2 runs (65 atoms): 327 to 387 s each on 16 vCPUs (AMD EPYC).", "RPBE points that settle a saddle, and its search for lower states, in the DFT code, 2 runs (65 atoms): 347 to 438 s each on 16 vCPUs (AMD EPYC)."]}